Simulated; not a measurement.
{"formula": "NbFe4Pd", "space_group": "F-43m", "property": "Bader charges", "method": {"name": "r²SCAN, with Bader's analysis of the density", "program": "our DFT code", "known_error": "In our tests on over 100 crystals, our DFT code's and VASP's mean charges of an element differed by 0.01 e in the median, and by about 0.3 e at most, in perchlorates, where our DFT code's match a calculation with all the electrons."}, "notes": ["A Bader charge is not an oxidation state: in a salt it's usually smaller, and in an alloy it also counts how the atoms share the space.", "Our own script averages the atoms' charges, and gives any maximum of the density on a bond between two like atoms of a non-metal or metalloid to those atoms.", "Electrons between the atoms, as in an electride, count as an atom's unless the density has a maximum there.", "The remaining notes are on the crystal's structure and ground state.", "r²SCAN puts the magnetic metals Cr, Fe and Co too low in energy beside many of their compounds, so one that has been made can seem unstable, most of all where that element is among its competing phases.", "r²SCAN can give a metal moments that are too large, or that the real one lacks, and can choose the wrong order."], "structure": {"cell": {"a": 6.82}, "sites": [["Nb", "4a", 0, 0, 0], ["Fe", "16e", 0.6259, 0.6259, 0.6259], ["Pd", "4c", 0.25, 0.25, 0.25]], "relaxed_in": "r²SCAN", "starting_structure": "a calculated one from the Alexandria database"}, "values": {"mean_charges_e": {"Nb": 1.16, "Fe": -0.11, "Pd": -0.72}, "mean_basin_volumes_Å3": {"Nb": 14.1, "Fe": 12.0, "Pd": 17.4}}, "ground_state": {"method": "r²SCAN", "program": "our DFT code", "energy_above_hull_meV_per_atom": 52, "magnetic_order": "ferrimagnetic"}, "run_times": {"this_property": ["Our DFT code, r²SCAN single point with Bader charges (6 atoms, 10×10×10 k-mesh, spin-polarised): 53 s on 4 vCPUs (AMD EPYC)."]}}